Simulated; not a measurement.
{"fragment": "Cl", "formula": "Cl", "covered_by": "Cl*, 4 in the cell, or 4.0 a nm²", "face": "Rh(111)", "about": "Part of a network of reactions for the thermal atomic layer deposition of Rh on itself. The slab was cut from the crystal at rev-vdW-DF2's lattice (a = 3.811 Å), and is 6.6 Å thick, with its lowest 50% of atoms held. In rev-vdW-DF2's tests of this slab with Cl, CO and an adatom, a finer k-mesh than the energies' moved an energy of adsorption by up to 0.01 eV (0.6%), a wider cell (where the site was the same) by 0.04 eV (2.1%), and more held layers by 0.06 eV (3.0%), where the percentages are of those energies' mean size. The clean slab has no moment in rev-vdW-DF2, but r²SCAN+rVV10 has a magnetic state that is 3 meV an atom lower, which isn't used.", "method": "Plane-wave PAW DFT in our DFT code. rev-vdW-DF2 made the structures and vibrations, from starts that learned potentials proposed, and r²SCAN+rVV10, optB88-vdW and RPBE are single points on those structures. optB88-vdW is close kin to rev-vdW-DF2, so their agreement shows little. RPBE has no dispersion, so it binds large fragments too weakly, to the slab and to each other. A star marks what is adsorbed. Energies are electronic, with no zero-point energy unless they say so. PET-MAD ran with D3 dispersion. The slab is Rh64, with its lowest 32 atoms held, in a cell of 1.01 nm² by 22.5 Å, with a dipole correction. Its k-mesh is 2×2 shifted for structures and 3×3 shifted for energies, which are extrapolated from a Gaussian smearing of 0.2 eV. Each energy had a search for lower electronic states. rev-vdW-DF2's also tested for a magnet, and the other methods have spin only where it found one. In a bond or a structure the slab's atoms are marked (s) and the layer's (l), and z is from the slab's highest atom under the layer alone. Atoms count as bonded within 1.22 times the sum of their covalent radii plus 0.1 Å, and hollows of different stacking aren't told apart. Wavenumbers are with the slab held still, so by the reduced mass the stretch of a bond to one of its atoms is too low, by up to about half where that atom is much the lighter. The layer is held still too, so the stretch of a heavy atom's bond to one of its light atoms can be several times too low. The layer's copies are spectators, and whatever the equation names is added to them. Every structure has that same count, which stay whole on the slab but are arranged anew, and its energy is taken against the layer alone, as its own search arranged it, which needn't be the lowest way. What is added can squeeze the spectators into the rest of a small cell, which can cost more than on a wide face at this coverage. Only a metal atom that is added, bare or in a complex, may bond to spectators, and not if one of its ligands is their like. Any other bond to one counts as another species, and so as another step. Whether such a layer would form, or last at a process's temperature, isn't tested here.", "the_layer_alone_in_rev-vdW-DF2": {"copies_by_their_bonds": {"Cl to 3 Rh": 4}}, "known_errors": ["Against 9 binding energies of H, O and small molecules on Ru, Rh and Ir, derived from measurements, the mean absolute error was 0.33 eV (29% of the mean size) in rev-vdW-DF2, 0.49 (43%) in r²SCAN+rVV10, 0.33 (29%) in optB88-vdW and 0.29 (25%) in RPBE. In rev-vdW-DF2, all of them were too strong. RPBE's error is mostly that of NH₃ and two alkanes, which it binds too weakly or not at all. In rev-vdW-DF2, 7 differences between them of over 0.2 eV (0.61 on average) were 25% off, and 100% had the right sign. So rev-vdW-DF2 missed our pass mark (0.2 eV and 25%, with differences under 50% off and 85% right in sign). Trends between faces are barely tested. No measured case had a halogen, a precursor or a large ligand, or was on Mo or a compound.", "That check is of clean faces. Among spectators only two values were checked, water's binding among O on Ru and CO's barrier to burning among O on Rh (with 0.44 of a layer, against the measured 0.5), and the mean absolute error was 0.18 eV (20% of the mean size) in rev-vdW-DF2, 0.33 (37%) in r²SCAN+rVV10, 0.18 (21%) in optB88-vdW and 0.27 (30%) in RPBE. These are too few for a pass.", "A lower arrangement may exist. A fragment that is no step's reactant has seldom had such a start.", "Of 161 random states and tops on covered faces, a search twice as long from another seed found one lower by over 0.1 eV for 29 (18%), by 1.12 eV at most, and only a higher one for 25. It found one for 1 of the 2 that had none.", "In 14 random cases with no spin in the narrower cells, VASP's r²SCAN+rVV10 gave the saddles' heights over their two ends within 0.008 eV of this program's on average (1.0% of their mean size), and 0.04 eV at worst."], "search": "The learned potential PET-MAD relaxed 56 starts, and then 32 changes to the lowest. Another learned potential relaxed the lowest again. DFT relaxed 5 of the proposed structures.", "reaction": "Cl(g) → Cl*", "its_energy_eV": {"covered": {"rev-vdW-DF2": -3.26, "r²SCAN+rVV10": -3.41, "optB88-vdW": -3.2, "RPBE": -2.56, "range": "0.85 eV, 27% of their mean size (0.21 eV without RPBE)", "signs": "agree"}, "clean": {"rev-vdW-DF2": -3.6, "r²SCAN+rVV10": -3.81, "optB88-vdW": -3.52, "RPBE": -2.95}}, "rise_from_the_clean_face_eV": {"rev-vdW-DF2": 0.34, "r²SCAN+rVV10": 0.4, "optB88-vdW": 0.32, "RPBE": 0.39, "range": "0.08 eV, 22% of their mean size (0.08 eV without RPBE)", "signs": "agree"}, "in_rev-vdW-DF2": {"bonded": "Cl to 3 Rh", "bonded_on_the_clean_face": "Cl to 3 Rh", "bonds_to_the_slab_Å": {"Cl1–Rh(s)": [2.4, 2.43, 2.49]}, "bader_charge_e": -0.36, "work_function_eV": {"the_layer_alone": 5.21, "with_it": 5.34}, "wavenumbers_cm-1": "116 143 235", "to_the_nearest_spectators_Å": ["Cl1–Cl(l) 3.55", "Cl1–Cl(l) 4.56", "Cl1–Cl(l) 5.34"], "structure_Å": "Cl1 0.00 0.00 1.85; Rh(s) -1.32 0.85 0.00; Rh(s) 0.05 -1.52 -0.01; Rh(s) 1.42 0.82 -0.03; Cl(l) 1.41 3.26 1.99; Cl(l) -4.00 -2.19 1.85; Cl(l) 2.74 -4.58 1.84"}, "run_times": ["a search for a fragment's layers with the learned potential PET-MAD (80 atoms): 1,320 s on 16 vCPUs (AMD EPYC).", "anneals by molecular dynamics, and relaxations with a learned potential, and not DFT (68 atoms): 90 s on one shared H100.", "relaxations with a learned potential, and not DFT, 2 runs (68 to 69 atoms): 1 to 2 s each on one shared H100.", "rev-vdW-DF2 relaxation of a slab in our DFT code, 9 runs (68 to 69 atoms): 31 to 61 s each on 16 vCPUs (AMD EPYC).", "rev-vdW-DF2 single point on a slab in our DFT code, with a search for lower electronic states, 4 runs (68 to 69 atoms): 21 to 317 s each on 16 vCPUs (AMD EPYC).", "a search for a fragment's poses with the learned potential PET-MAD (65 atoms): 40 s on 16 vCPUs (AMD EPYC).", "a search for a fragment's poses among spectators with the learned potential PET-MAD (69 atoms): 79 s on 16 vCPUs (AMD EPYC).", "r²SCAN+rVV10 single point on a slab in our DFT code, with a search for lower electronic states, 2 runs (68 to 69 atoms): 103 to 109 s each on 16 vCPUs (AMD EPYC).", "optB88-vdW single point on a slab in our DFT code, with a search for lower electronic states, 2 runs (68 to 69 atoms): 36 to 37 s each on 16 vCPUs (AMD EPYC).", "RPBE single point on a slab in our DFT code, with a search for lower electronic states, 2 runs (68 to 69 atoms): 27 to 30 s each on 16 vCPUs (AMD EPYC).", "rev-vdW-DF2 force constants of an adsorbate by finite differences in our DFT code (69 atoms): 62 s on 16 vCPUs (AMD EPYC)."]}